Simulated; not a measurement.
{"formula": "Ta3AlC2", "space_group": "P6_3/mmc", "property": "a calculation that gave no result", "of": {"calculation": "a search for hops corrected by DFT", "settings": {"ion": "Al", "by": "interstitial", "directions": 1}}, "method": {"name": "a search for hops corrected by DFT, for the crystal as relaxed in r²SCAN", "program": "UPET 0.3.1, and the DFT code"}, "structure": {"cell": {"a": 3.088, "c": 19.188}, "sites": [["Ta", "2a", 0, 0, 0], ["Ta", "4f", "1/3", "2/3", 0.1342], ["Al", "2b", 0, 0, 0.25], ["C", "4f", "1/3", "2/3", 0.5682]], "relaxed_in": "r²SCAN", "starting_structure": "a measured one from the Crystallography Open Database"}, "ground_state": {"method": "r²SCAN", "program": "dft", "energy_above_hull_meV_per_atom": 0, "magnetic_order": "none"}, "notes_on_the_results": {"notes": ["No barrier is given for interstitial Al, since DFT moves the atoms at the two ends of one hop by over a third of its length in all, so one end may have slid into the other. The search ran in the learned potential PET-MAD, in a supercell of 108 atoms that repeats every 9.3 Å, with the crystal's lattice held. The interstitial is neutral, since the crystal is a metal. As the potential relaxes it, without DFT, the interstitial can rest in several forms. Form A is at (0.67, 0.33, 0.25), with 6 Ta at 2.80 Å, 2 C at 3.47 Å and 3 Al at 2.38 Å. Form B, which is 0.08 eV lower, is a pair of Al atoms 2.43 Å apart that share one Al site. In r²SCAN, with the potential's correction for the cell's size, form B is the lowest, and form A is 0.08 eV higher. Energies are counted from the interstitial's lowest form, and the potential's values, with the same correction for the cell's size, are in brackets. Those, and the lengths of the hops, come from structures that the potential relaxed and DFT didn't. The interstitial's hop calculated in r²SCAN is one from form B to form A, of 1.04 Å along ⟨2 −1 0⟩, with its saddle at 0.12 eV (0.08). The potential's own energies, on structures that it relaxed and DFT didn't, give 0.08 eV. Taken as they stand, DFT's give a path in the ab plane at 0.12 eV, which includes −0.02 eV for the cell's size, from structures that the potential relaxed and DFT didn't. That figure fails a check, so it may be far off, and doesn't count as a value. In the supercell the potential has 0.11 eV for the saddle that limits its own easiest path, and on the same structures, with no atom moved, a second potential, PET-OMat, has 0.12 eV."]}, "run_times": {"this_calculation": ["The learned potential PET-MAD, relaxations and nudged elastic bands for an interstitial's hops (109 atoms, at least 1 path, minima and saddles relaxed again with 325 atoms): 2.0 min on 16 vCPUs (AMD EPYC).", "The learned potential PET-MAD, finite-difference Hessian to precondition DFT's steps, 3 runs (109 atoms): 1.8 min each on 4 vCPUs (Intel Xeon), summing to 5.4 min.", "r²SCAN single point, 14 runs (109 atoms, 75 k-points): 82 s to 16 min each on 16 vCPUs, summing to 64 min.", "Together these used 18 vCPU-hours."]}}